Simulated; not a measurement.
{"conductor": "TiSi2 (C54)", "space_group": "Fddd", "boundary": "(113) twin boundary", "disorientation_deg": 69, "guest": "S in place of Ti", "series": ["The resistance that guests add to the (113) twin boundary of TiSi2 (C54)", "The resistance that S adds to conductors' grain boundaries"], "method": "Landauer transmission at zero bias between two semi-infinite perfect crystals, from plane-wave PAW DFT in our DFT code, in r²SCAN, PBEsol and LAK (the meta-GGA of Lebeda, Aschebrock and Kümmel), all on one structure. The junction's potential comes from a slab of 128 atoms, with about 15 Å or more of each crystal, k-points that span 38 Å or more, a Gaussian smearing of 0.1 eV and no search for lower electronic states. Each crystal's potential comes from a bulk run of its own. The plane waves fade out smoothly around 360 eV in r²SCAN, 330 eV in PBEsol and 570 eV in LAK. The conductance per area, G, is averaged over the electrons' energies at 300 K, with the atoms at rest, and is summed over 873 inequivalent k-points in r²SCAN, which the program refined. With G₁ and G₂ the perfect crystals' ballistic conductances, the specific resistance is 1/G − (1/G₁ + 1/G₂)/2, a formula that takes the arriving electrons' directions to be randomised. 1 fΩ m² is 10⁻¹⁵ Ω m². Those sizes and methods are of the cell with 2.79 guests per nm². The clean boundary has the same cutoffs, in its own repeat.", "structure_found_by": "The clean boundary is flat, ordered and at 0 K. 7,218 trials on interatomic potentials, ranked by the learned potential PET-MAD, proposed its forms, at the crystal's own composition. r²SCAN relaxed the best in a periodic bicrystal, whose boundaries are about 14 Å apart, and this is the lowest that ended soundly, or the simplest that ties with it. It was then set between two perfect crystals at r²SCAN's lattice, which were held at the offset of that bicrystal's grains, and r²SCAN relaxed the 20 Å between them again, in a slab with about 7 Å or more of each. At 1.4 guests per nm², a learned potential proposed the guest's sites, r²SCAN relaxed 6 of them, and the lowest sound one was taken. Each denser cell starts from that site in a smaller repeat, with no new search, so it needn't be the lowest form at its coverage, and whether it would form wasn't calculated. Every cell was relaxed as a bicrystal with guests at one of its two boundaries, whose grains could part and slide, and then between perfect crystals as the clean one was. The guests are an ordered array, and not a random one. The dilute guest had no moment over 0.1 μB, so no cell has spin.", "tests": "On 15 ordered grain boundaries in 11 conductors, 25 Å of each crystal in the slab changed the resistance by at most 0.5%. Relaxing a region about 10 Å thicker around each of those boundaries changed its resistance by at most 2%. As a second code, SIESTA with TBtrans repeated 200 of our smaller ordered boundaries in PBEsol, on the same structures and by the same formula. Of those, 95 had a guest, and 183 were drawn at random. It gave no result on 2 more. Our DFT code's whole resistance differed from SIESTA's by a median 1.3%, and by at most 20%. In seven null tests, in which the guest was the host's own atom in a shaken supercell, the resistance came within 1.5% of the clean boundary's, and our margin for a real change is twice that. Without the refined run, what the guests add in the main method moved by a median 0.2% of the clean boundary's resistance, and by at most 3%, in 51 cells of 19 cases. A null test at copper's coherent twin was then 3.6% off, so without that run the margin is 7% at a boundary that reflects under a tenth.", "lab_check": "We found no usable measurement of what a known amount of an impurity adds to a boundary's resistance. On elemental metals' clean boundaries this method missed its lab check, as in earlier studies, since real polycrystals resisted up to several times as much.", "the_dilute_site": {"about": "In r²SCAN, PBEsol and RPBE, on r²SCAN's structures, scaled to each method's lattice, at a fixed length and at 0 K. A negative energy favours the boundary over the guest's lowest such site in the bulk. In 20 tests, twice the area moved such an energy by about 0.04 eV on average (3 to 6% of the mean size), and by 0.2 eV at most. The lab check above isn't of these energies.", "sort": "in place of Ti", "distance_from_the_boundary's_plane_A": 0.01, "segregation_energy_eV": {"r²SCAN": -2.29, "PBEsol": -2.24, "RPBE": -2.06}}, "by_coverage": [{"guests_per_nm2": 1.4, "guests'_spacing_along_their_rows_and_between_those_A": [8.3, 8.6], "doubts": ["Some of these results are doubtful; see the notes after them."], "results": {"r²SCAN": {"specific_resistance_fOhm_m2": 2.19, "conductance_per_fOhm_m2": 0.2593, "perfect_crystal's_ballistic_conductance_per_fOhm_m2": 0.601, "percent_of_channels_reflected": 56.9, "program's_estimate_of_the_k_sum's_error_in_the_conductance_percent": 0.7}, "PBEsol": {"specific_resistance_fOhm_m2": 2.17, "conductance_per_fOhm_m2": 0.2608, "perfect_crystal's_ballistic_conductance_per_fOhm_m2": 0.6, "percent_of_channels_reflected": 56.6, "program's_estimate_of_the_k_sum's_error_in_the_conductance_percent": 0.7}, "LAK": {"specific_resistance_fOhm_m2": 2.19, "conductance_per_fOhm_m2": 0.2603, "perfect_crystal's_ballistic_conductance_per_fOhm_m2": 0.605, "percent_of_channels_reflected": 57.0, "program's_estimate_of_the_k_sum's_error_in_the_conductance_percent": 0.7}}, "clean_boundary's_specific_resistance_fOhm_m2": {"r²SCAN": 1.67, "PBEsol": 1.66, "LAK": 1.66}, "added_resistance_fOhm_m2": {"r²SCAN": 0.52, "PBEsol": 0.51, "LAK": 0.53}, "added_as_percent_of_the_clean": {"r²SCAN": 31, "PBEsol": 31, "LAK": 32}, "agreement": "All 3 methods with a value have it raise the resistance, by 31% to 32%.", "in_r²SCAN": {"guest's_neighbours_within_1.25_times_its_shortest_bonds_A": {"Si": [2.41, 2.46, 2.62, 3.01, 3.03], "Ti": [2.47, 2.48]}, "widening_over_the_clean_boundary_A": 0.06, "grains'_slide_from_the_start_A": 0.02, "largest_change_in_a_distance_under_3.5_A_from_the_start_A": 0.05, "guest's_Bader_charge_e": -1.12}, "notes_on_the_results": {"doubts": ["In r²SCAN and PBEsol and LAK this cell or the clean one lacks the second, refined self-consistent run, so their difference is less sure."]}}, {"guests_per_nm2": 2.79, "guests'_spacing_along_their_rows_and_between_those_A": [4.8, 7.5], "doubts": ["Some of these results are doubtful; see the notes after them."], "results": {"r²SCAN": {"specific_resistance_fOhm_m2": 2.84, "conductance_per_fOhm_m2": 0.2219, "perfect_crystal's_ballistic_conductance_per_fOhm_m2": 0.6, "percent_of_channels_reflected": 63.0, "program's_estimate_of_the_k_sum's_error_in_the_conductance_percent": 0.7}, "PBEsol": {"specific_resistance_fOhm_m2": 2.78, "conductance_per_fOhm_m2": 0.225, "perfect_crystal's_ballistic_conductance_per_fOhm_m2": 0.599, "percent_of_channels_reflected": 62.5, "program's_estimate_of_the_k_sum's_error_in_the_conductance_percent": 0.7}, "LAK": {"specific_resistance_fOhm_m2": 2.83, "conductance_per_fOhm_m2": 0.223, "perfect_crystal's_ballistic_conductance_per_fOhm_m2": 0.604, "percent_of_channels_reflected": 63.1, "program's_estimate_of_the_k_sum's_error_in_the_conductance_percent": 0.7}}, "clean_boundary's_specific_resistance_fOhm_m2": {"r²SCAN": 1.67, "PBEsol": 1.66, "LAK": 1.66}, "added_resistance_fOhm_m2": {"r²SCAN": 1.17, "PBEsol": 1.12, "LAK": 1.17}, "added_as_percent_of_the_clean": {"r²SCAN": 70, "PBEsol": 67, "LAK": 70}, "agreement": "All 3 methods with a value have it raise the resistance, by 67% to 70%.", "in_r²SCAN": {"guest's_neighbours_within_1.25_times_its_shortest_bonds_A": {"Ti": [2.41, 2.55], "Si": [2.43, 2.72, 2.75, 2.81, 2.84, 2.93]}, "widening_over_the_clean_boundary_A": 0.05, "grains'_slide_from_the_start_A": 0.08, "largest_change_in_a_distance_under_3.5_A_from_the_start_A": 0.39, "guest's_Bader_charge_e": -1.03}, "notes_on_the_results": {"doubts": ["In r²SCAN and PBEsol and LAK this cell or the clean one lacks the second, refined self-consistent run, so their difference is less sure."]}}], "the_boundary": {"about": "In r²SCAN, for the clean boundary in the periodic bicrystal. A bond joins unlike atoms within 3.47 Å. An atom is disturbed if its neighbours lie, as a root mean square, over a tenth of the shortest bond from their places in either grain.", "lattice_constants_A": [4.779, 8.228, 8.521], "energy_J_m2": 1.369, "excess_volume_A3_per_A2": 0.21, "repeat's_area_A2": 35.8, "the_boundary's_plane_is": "no mirror or glide plane", "disturbed_atoms_per_nm2": 33.5, "net_bonds_missing_per_nm2": 5.6, "shortest_distances_A": {"bicrystal": {"Si–Si": 2.27, "Si–Ti": 2.44, "Ti–Ti": 3.12}, "bulk": {"Si–Si": 2.52, "Si–Ti": 2.55, "Ti–Ti": 3.19}}}, "structure_at_2.79_guests_per_nm2": {"guest's_place_among_the_atoms_between_counted_from_0": 25, "repeat_in_the_plane_A": [[4.7576, 0.0, 0.0], [-1.1574, 7.5218, 0.0]], "lower_crystal": {"fills_the_heights_below_A": 4.007, "vectors_A": [[-4.7576, 0.0, 0.0], [1.1574, -7.5218, 0.0], [-2.3574, 3.4055, 2.3408]], "atoms_A": [["Ti", 4.772, 3.467, 8.981], ["Ti", 5.951, 2.971, 6.055], ["Si", 8.286, 1.922, 2.748], ["Si", 5.973, 3.029, 3.509], ["Si", 8.352, 1.822, 5.265], ["Si", 3.549, 4.121, 6.845]]}, "atoms_between_A": [["Ti", 3.571, 4.181, 4.3], ["Si", 1.149, 0.711, 4.503], ["Si", 1.168, 5.33, 5.088], ["Si", 3.588, 1.822, 5.249], ["Si", 3.617, 6.433, 5.852], ["Ti", 1.193, 2.973, 6.048], ["Ti", 2.374, 0.063, 6.639], ["Si", 3.544, 4.127, 6.845], ["Si", -0.029, 1.197, 7.399], ["Si", 1.24, 5.227, 7.608], ["Si", 2.413, 2.3, 8.179], ["Ti", 3.605, 6.367, 8.41], ["Ti", 0.003, 3.481, 8.977], ["Si", 1.181, 7.5, 9.191], ["Si", 2.37, 4.626, 9.762], ["Si", 0.016, 1.112, 9.875], ["Si", 0.047, 5.716, 10.639], ["Ti", 2.409, 2.285, 10.723], ["Ti", 2.435, 6.828, 11.379], ["Si", 0.012, 3.394, 11.517], ["Si", 1.205, 0.392, 11.907], ["Si", 2.09, 4.438, 12.371], ["Si", 3.793, 1.517, 12.635], ["Ti", 1.296, 2.398, 13.771], ["Si", 1.393, 7.118, 13.816], ["S", 3.847, 5.721, 14.152], ["Si", 1.186, 4.727, 14.887], ["Si", 3.772, 1.475, 14.911], ["Si", 1.132, 0.4, 15.548], ["Ti", 3.665, 3.849, 15.66], ["Ti", 2.525, 6.628, 16.137], ["Si", 1.339, 2.638, 16.445], ["Si", 0.191, 5.497, 17.129], ["Si", 3.604, 1.477, 17.342], ["Si", 2.47, 4.418, 17.82], ["Ti", 1.276, 0.383, 18.019], ["Ti", 0.106, 3.285, 18.605], ["Si", 2.533, 6.73, 18.789], ["Si", 2.477, 2.14, 19.441], ["Si", 0.061, 5.636, 19.599], ["Si", 0.048, 1.029, 20.158], ["Ti", 2.473, 4.5, 20.361], ["Ti", 1.298, 7.402, 20.941], ["Si", 0.123, 3.34, 21.154], ["Si", 3.692, 6.253, 21.749], ["Si", 2.432, 2.232, 21.93], ["Si", 1.25, 5.144, 22.496], ["Ti", 0.075, 1.086, 22.697], ["Ti", 3.654, 3.999, 23.284], ["Si", 1.317, 7.462, 23.492], ["Si", 1.291, 2.848, 24.082], ["Si", 3.63, 6.355, 24.256]], "upper_crystal": {"fills_the_heights_above_A": 24.544, "vectors_A": [[4.7576, 0.0, 0.0], [-1.1574, 7.5218, 0.0], [2.3574, -3.4055, 2.3408]], "atoms_A": [["Ti", -1.105, 3.997, 23.286], ["Ti", -2.284, 4.493, 20.36], ["Si", -4.619, 5.543, 17.054], ["Si", -2.306, 4.436, 17.814], ["Si", -4.685, 5.643, 19.57], ["Si", 0.117, 3.344, 21.15]]}}, "run_times": ["r²SCAN relaxation between two leads, in our DFT code (88 atoms): 13 s on one H200.", "r²SCAN relaxation of a bicrystal and its third vector, in our DFT code, 2 runs (144 atoms): 208 to 223 s each on 32 vCPUs (AMD EPYC 9755, Intel Xeon).", "r²SCAN relaxation between two leads, in our DFT code, 2 runs (88 to 176 atoms): 154 to 546 s each on 32 vCPUs (AMD EPYC 9755, Intel Xeon).", "r²SCAN transmission in our DFT code (256 atoms): 206 s on one H100.", "PBEsol transmission in our DFT code (256 atoms): 181 s on one H100.", "LAK transmission in our DFT code (256 atoms): 284 s on one H100.", "r²SCAN transmission in our DFT code, 2 runs (128 atoms): 1,730 to 2,066 s each on 32 vCPUs (AMD EPYC 9755).", "PBEsol transmission in our DFT code, 2 runs (128 atoms): 1,454 to 2,083 s each on 32 vCPUs (AMD EPYC 9755).", "LAK transmission in our DFT code, 2 runs (128 atoms): 3,132 to 3,193 s each on 32 vCPUs (AMD EPYC 9755, Intel Xeon).", "r²SCAN relaxation of a bicrystal and its third vector, in our DFT code, 2 runs (72 atoms): 75 to 106 s each on 16 vCPUs (AMD EPYC, Intel Xeon 6975P-C)."]}